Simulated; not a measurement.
{"formula": "Sr4Au3Zn", "space_group": "Pmm2", "property": "Bader charges", "method": {"name": "r²SCAN, with Bader's analysis of the density", "program": "our DFT code", "known_error": "In our tests on over 100 crystals, our DFT code's and VASP's mean charges of an element differed by 0.01 e in the median, and by about 0.3 e at most, in perchlorates, where our DFT code's match a calculation with all the electrons."}, "notes": ["Sites are numbered by element in the order of the structure's list, and are given only where an element's atoms differ by 0.05 e or more.", "A Bader charge is not an oxidation state: in a salt it's usually smaller, and in an alloy it also counts how the atoms share the space.", "Our own script averages the atoms' charges, and gives any maximum of the density on a bond between two like atoms of a non-metal or metalloid to those atoms.", "Electrons between the atoms, as in an electride, count as an atom's unless the density has a maximum there.", "The values leave out spin–orbit coupling."], "values": {"mean_charges_e": {"Sr": 1.32, "Au": -1.47, "Zn": -0.87}, "charges_of_unlike_sites_e": {"Sr1": 1.29, "Sr2": 1.32, "Sr3": 1.34, "Sr4": 1.32, "Au1": -1.38, "Au2": -1.39, "Au3": -1.63}, "mean_basin_volumes_Å3": {"Sr": 22.1, "Au": 39.1, "Zn": 33.4}}, "structure": {"cell": {"a": 4.386, "b": 4.64, "c": 11.736}, "sites": [["Sr", "1a", 0, 0, 0], ["Sr", "1b", 0, 0.5, 0.2869], ["Sr", "1c", 0.5, 0, 0.5034], ["Sr", "1d", 0.5, 0.5, 0.7772], ["Au", "1a", 0, 0, 0.7196], ["Au", "1b", 0, 0.5, 0.5642], ["Au", "1c", 0.5, 0, 0.2047], ["Zn", "1d", 0.5, 0.5, 0.0819]], "relaxed_in": "r²SCAN", "starting_structure": "a calculated one from the Alexandria database"}, "ground_state": {"method": "r²SCAN", "program": "our DFT code", "energy_above_hull_meV_per_atom": 4, "magnetic_order": "none"}, "run_times": {"this_property": ["Our DFT code, r²SCAN single point with Bader charges (8 atoms, 384 k-points): 49 s on 4 vCPUs (AMD EPYC)."]}}